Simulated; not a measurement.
{"formula": "La2NiIrGa", "space_group": "P4/nmm", "property": "electric field gradients and quadrupole couplings", "method": {"name": "r²SCAN", "program": "our DFT code", "known_error": "These runs use's own PAW data, which differ from the ground state's."}, "notes": ["The gradients are for atoms at rest. Vzz is the tensor's principal value of largest size. A coupling is the size of eQVzz/h, for the isotope's tabulated quadrupole moment Q (Stone, IAEA, INDC(NDS)-0833, 2021). A site's number counts its element's sites in the structure's order.", "Spin–orbit coupling is left out, which can move the gradients at and beside Ir. In our tests it moved some heavy elements' by next to nothing, and Bi's in Bi₂Se₃ by over half."], "caution": "Some of these results are doubtful; see the notes after them.", "structure": {"origin_choice": 2, "cell": {"a": 4.211, "c": 13.308}, "sites": [["La", "2c", 0.25, 0.25, 0.176], ["La", "2c", 0.25, 0.25, 0.6038], ["Ni", "2a", 0.75, 0.25, 0], ["Ir", "2c", 0.25, 0.25, 0.3813], ["Ga", "2c", 0.25, 0.25, 0.9128]], "relaxed_in": "r²SCAN", "starting_structure": "a calculated one from the Alexandria database"}, "values": {"sites": {"La1": {"Vzz_1e21_V_per_m2": -0.71, "asymmetry": 0.0, "isotope": "139La", "quadrupole_coupling_size_MHz": 3.53, "highest_NQR_line_MHz": 0.756}, "La2": {"Vzz_1e21_V_per_m2": 5.94, "asymmetry": 0.0, "isotope": "139La", "quadrupole_coupling_size_MHz": 29.6, "highest_NQR_line_MHz": 6.34}, "Ni": {"Vzz_1e21_V_per_m2": -0.35, "asymmetry": 0.0, "isotope": "61Ni", "quadrupole_coupling_size_MHz": 1.35, "highest_NQR_line_MHz": 0.677}, "Ir": {"Vzz_1e21_V_per_m2": 14.7, "asymmetry": 0.0, "Vzz_axis": "along c (towards a neighbouring La)", "isotope": "191Ir", "quadrupole_coupling_size_MHz": 291, "highest_NQR_line_MHz": 145}, "Ga": {"Vzz_1e21_V_per_m2": 3.66, "asymmetry": 0.0, "isotope": "69Ga", "quadrupole_coupling_size_MHz": 15.1, "highest_NQR_line_MHz": 7.57}}}, "ground_state": {"method": "r²SCAN", "program": "our DFT code", "energy_above_hull_meV_per_atom": 51, "magnetic_order": "none", "kind_of_order_is_decided_in_this_method": false}, "notes_on_the_results": {"notes": ["By Löwdin's projections in our DFT code, Ir's d orbitals hold 8.22 electrons, and dxy + dx²−y² − (dxz + dyz)/2 − dz² is +0.08, with z along the axis of Vzz. These counts move charge from anions to cations, so they compare only between sites with like neighbours, and to about 0.03 electron. A positive imbalance makes Vzz more positive, but uneven p orbitals, which aren't counted, often outweigh it.", "The gradient at Ir is less sure than the known error says.", "The gradient at Ni is less sure than the known error says. In our repeats of gradients over 0.3 × 10²¹ V/m² that passed our other checks, our DFT code's and VASP's sizes differed by over a quarter at 17 of 48 sites of Ni, against 4% of the sites of most other elements.", "At La1, La2, Ni and Ga, a coarser mesh of k-points may change the gradient by up to a quarter, or by 0.04 × 10²¹ V/m² where it is small."]}, "run_times": {"this_property": ["Our DFT code, r²SCAN single point with electric field gradients (10 atoms, 1,800 k-points): 82 s on 4 vCPUs (Intel Xeon).", "Our DFT code, r²SCAN single point with electric field gradients on a coarser k-mesh as a check (10 atoms, 768 k-points): 38 s on 4 vCPUs (Intel Xeon).", "Our DFT code, r²SCAN single point (10 atoms, 392 k-points): 49 s on 4 vCPUs (Intel Xeon).", "Together these used 11 vCPU-minutes."]}}